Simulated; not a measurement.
{"step": "Hf(HCl)Cp2(NH)* → HfCp2(NH)* + HCl*", "abbreviations": {"Cp": "cyclopentadienyl, C5H5"}, "face": "HfN(100)", "about": "Part of a network of reactions for the thermal atomic layer deposition of HfN on itself. The slab was cut from the crystal at rev-vdW-DF2's lattice (a = 4.529 Å), and is 6.9 Å thick, with its lowest 50% of atoms held and Hf and N outermost. In rev-vdW-DF2 it had the lowest surface energy of 6 endings with the film's own formula, of 6 low-index faces that aren't polar, each in its smallest cell. In rev-vdW-DF2's tests of this slab with Cl, CO and an adatom, a finer k-mesh than the energies' moved an energy of adsorption by up to 0.02 eV (1.1%), a wider cell (where the site was the same) by 0.01 eV (0.6%), and more held layers by 0.07 eV (3.0%), where the percentages are of those energies' mean size. Its low work function can bring the program's warning of density in the vacuum, but 7.5 Å more vacuum moved the energies of NH₃, NH₂ and Br by at most 0.001 eV (0.1% of their binding). Vibrations are taken on a rigid slab, so by the reduced mass the stretch of a bond to one of its N, other than H's, can be a quarter or more too low.", "method": "Plane-wave PAW DFT in our DFT code. rev-vdW-DF2 made the structures and vibrations, from starts that learned potentials proposed, and r²SCAN+rVV10, optB88-vdW and RPBE are single points on those structures. optB88-vdW is close kin to rev-vdW-DF2, so their agreement shows little, and RPBE has no dispersion, so it binds large fragments too weakly. A star marks what is adsorbed. Each fragment is alone in its cell on a clean face, where a film that grows is crowded and rough. Energies are electronic, with no zero-point energy unless they say so. The slab is Hf60N60, with its lowest 60 atoms held, in a cell of 1.54 nm² by 27.5 Å, with a dipole correction. Its k-mesh is 2×2 shifted for structures and 3×3 shifted for energies, which are extrapolated from a Gaussian smearing of 0.2 eV. Each energy had a search for lower electronic states. rev-vdW-DF2's also tested for a magnet, and the other methods have spin only where it found one. Wavenumbers are with the slab held still, so by the reduced mass the stretch of a bond to one of its atoms is too low, by up to about half where that atom is much the lighter. Reactants and products are each at their lowest found, and apart, from runs that aren't among those timed here. Atoms count as bonded within 1.22 times the sum of their covalent radii plus 0.1 Å, and hollows of different stacking aren't told apart.", "search": "The learned potential PET-MAD began 18 scans and 40 guesses with the bonds half made, and refined the lowest, which it also tried at 24 other places. Another learned potential climbed from 32 copies of the lowest tops. DFT tried 3 of the lowest paths, and a lower one may exist. Moves between sites and conformers are taken to be faster than the step. One calculator jumped between all these structures, which is the likely cause of any warning on its trajectory's energy.", "known_errors": ["Against 15 barriers of small molecules on Ru, Rh, Ir and NiAl, derived from measurements (three are those of functionals that match molecular beams, one of them RPBE), the mean absolute error was 0.41 eV (46% of the mean size) in rev-vdW-DF2, 0.50 (55%) in r²SCAN+rVV10, 0.35 (39%) in optB88-vdW and 0.16 (18%) in RPBE. On average rev-vdW-DF2 put the 7 from the gas 0.56 eV (77%) too low, the 5 splittings on the surface 0.29 eV (31%) too low and the 3 recombinations 0.28 eV (22%) too high. In rev-vdW-DF2, 29 differences between them of over 0.2 eV (0.87 on average) were 58% off, and 86% had the right sign. So rev-vdW-DF2 missed our pass mark (0.2 eV and 25%, with differences under 50% off and 85% right in sign). RPBE met it. Trends between faces are barely tested. No measured case had a halogen, a precursor or a large ligand, or was on Mo or a silicide.", "In all 26 whole reactions that were checked against tabulated enthalpies (of metal halides, carbonyls and RuO₄), all four methods put the way from the gaseous precursor to the film too far uphill, by a mean 1.6 to 1.9 eV a molecule (47% to 57% of the mean size). Their spread doesn't show this error, and how it's shared among the steps is unknown.", "A random 162 steps were searched again on PET-MAD alone, about three times as hard and from another seed. In rev-vdW-DF2 its top was over 0.1 eV lower (about 14% of a typical barrier) in 24, and that much higher in 11. Only 10 of the lower ones were converged saddles that lead to the products, and those were at most 0.5 eV lower.", "As a test of the program alone, VASP made r²SCAN+rVV10 single points on the same structures for 1099 steps of smaller fragments without spin. Its barriers differed from our DFT code's by a mean 0.004 eV (0.6% of their mean size), and by at most 0.03."], "outcome": "On the lowest proposed path DFT couldn't converge this step's saddle, so the barrier is only an estimate, which may be too high or too low. The top is no stationary point: DFT relaxed it with its reacting coordinates held where PET-MAD's path was highest, and with springs on any other bond within the adsorbate that was about to part. Its distances from the slab were held too, as a first relaxation slid away from that point or was otherwise unsound. ", "in_rev-vdW-DF2": {"apart": {"HfCp2(NH)*": "Hf to 4 Hf and 1 N; C to 1 Hf (×3); N to 1 Hf"}, "along_the_path": {"top": {"eV_against_the_top_on_the_structures_mesh": 0.0, "parting_Hf1–Cl22_Å": 3.23, "bonded": "C to 1 Hf"}}, "at_the_top": {"bonds_to_the_slab_Å": {"C12–Hf(s)": [2.55]}, "own_bonds_Å": {"Hf1–C2": 2.45, "Hf1–C4": 2.5, "C2–C4": 1.42, "Hf1–C6": 2.59, "C4–C6": 1.42, "Hf1–C8": 2.55, "C6–C8": 1.41, "Hf1–C10": 2.46, "C2–C10": 1.42, "C8–C10": 1.43, "Hf1–C12": 2.49, "Hf1–C14": 2.52, "C12–C14": 1.44, "Hf1–C16": 2.68, "C14–C16": 1.42, "Hf1–C18": 2.73, "C16–C18": 1.41, "Hf1–C20": 2.55, "C12–C20": 1.45, "C18–C20": 1.42, "Cl22–H23": 1.31, "Hf1–N24": 1.86}, "bader_charge_e": -0.42, "bader_charges_e": {"Hf1": 1.98, "C2": -0.14, "C4": -0.18, "C6": -0.13, "C8": -0.15, "C10": -0.17, "C12": -0.31, "C14": -0.23, "C16": -0.14, "C18": -0.12, "C20": -0.21, "Cl22": -0.31, "N24": -1.31}, "work_function_eV": {"clean": 2.87, "with_it": 3.16}, "d_band_centre_of_the_bonded_atoms_when_clean_eV": 1.44, "moment_of_the_cell_μB": 0.47, "largest_move_of_a_slab_atom_Å": 0.11, "wavenumbers_cm-1": "73i 14 16 24 31 38 45 54 61 75 90 118 126 160 218 246 263 279 287 292 318 328 488 576 593 605 608 620 705 728 745 760 770 774 801 803 823 825 832 834 859 860 875 973 981 1000 1006 1035 1045 1052 1054 1081 1116 1230 1246 1308 1332 1350 1355 1395 1404 1418 1424 2590 3026 3089 3113 3117 3126 3130 3139 3144 3151 3163 3490", "structure_Å": "Hf1 0.00 0.00 4.91; C2 -0.16 0.07 7.35; H3 0.44 0.84 7.83; C4 -1.50 0.21 6.90; H5 -2.12 1.10 7.01; C6 -1.91 -1.03 6.32; H7 -2.88 -1.24 5.90; C8 -0.81 -1.92 6.38; H9 -0.80 -2.94 6.02; C10 0.27 -1.24 7.02; H11 1.26 -1.66 7.23; C12 -0.04 0.30 2.43; H13 0.61 1.19 2.43; C14 0.44 -1.04 2.65; H15 1.49 -1.35 2.57; C16 -0.66 -1.84 3.07; H17 -0.62 -2.90 3.28; C18 -1.81 -1.02 3.13; H19 -2.80 -1.34 3.44; C20 -1.43 0.31 2.82; H21 -2.09 1.19 2.80; Cl22 -0.52 3.17 4.68; H23 -1.57 3.94 4.53; N24 1.58 0.98 4.92; H25 2.43 1.49 5.13; Hf(s) 0.07 0.88 -0.05"}}, "notes": ["Hf(HCl)Cp2(NH)* has no energy, as it relaxed to HfH(cyclo[CCHCHCHCH])Cp(NH)Cl* + H*.", "HCl* has no energy, as it relaxed to Cl* + H*.", "Whatever has over nine atoms other than H is in a wider cell than the rest. Each energy is taken against its own cell's clean slab."], "doubts": ["Some of these results are doubtful; see the notes after them."], "notes_on_the_results": {"doubts": ["HfCp2(NH)* has a ring that lies on the slab, and holds its Hf by only one carbon, so it's well on the way to splitting."]}, "run_times": ["a search for a fragment's poses with the learned potential PET-MAD (145 atoms): 2,312 s on 16 vCPUs (Intel Xeon).", "a search for a step's saddles with the learned potential PET-MAD (145 atoms): 4,176 s on 16 vCPUs (AMD EPYC).", "rev-vdW-DF2 search for a saddle and its ends in our DFT code, with the learned potential PET-MAD choosing the steps, 2 runs (145 atoms): 30,386 to 39,229 s each on 16 vCPUs (AMD EPYC, Intel Xeon).", "rev-vdW-DF2 relaxation of a slab in our DFT code (120 atoms): 125 s on 16 vCPUs (AMD EPYC).", "a run of our DFT code that needed more memory (120 atoms): 345 s on 16 vCPUs (AMD EPYC).", "rev-vdW-DF2 single point on a slab in our DFT code, with a search for lower electronic states, 2 runs (120 to 145 atoms): 588 to 1,102 s each on 32 vCPUs (AMD EPYC, Intel Xeon).", "r²SCAN+rVV10 single point on a slab in our DFT code, with a search for lower electronic states (120 atoms): 994 s on 16 vCPUs (Intel Xeon).", "optB88-vdW single point on a slab in our DFT code, with a search for lower electronic states (120 atoms): 323 s on 16 vCPUs (Intel Xeon).", "RPBE single point on a slab in our DFT code, with a search for lower electronic states (120 atoms): 226 s on 16 vCPUs (Intel Xeon).", "rev-vdW-DF2 single point on a slab in our DFT code, with a search for lower electronic states (120 atoms): 122 s on 16 vCPUs (AMD EPYC).", "searches for saddles and their ends with a learned potential, and not DFT (145 atoms): 52 s on one shared H100.", "rev-vdW-DF2 relaxation of a held top in our DFT code, with the learned potential PET-MAD choosing the steps, 2 runs (145 atoms): 534 to 834 s each on 16 vCPUs (Intel Xeon).", "r²SCAN+rVV10 single point on a slab in our DFT code, with a search for lower electronic states (145 atoms): 755 s on 32 vCPUs (AMD EPYC).", "optB88-vdW single point on a slab in our DFT code, with a search for lower electronic states (145 atoms): 2,271 s on 32 vCPUs (Intel Xeon).", "RPBE single point on a slab in our DFT code, with a search for lower electronic states (145 atoms): 463 s on 32 vCPUs (AMD EPYC).", "rev-vdW-DF2 force constants of an adsorbate by finite differences in our DFT code, 5 runs (145 atoms): 2,813 to 6,417 s each on 16 vCPUs (Intel Xeon)."]}